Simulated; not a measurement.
{"formula": "SrZr4(AsO4)6", "space_group": "R-3", "property": "point defect", "of": {"defect": "O vacancy", "site": ["O", "18f", 0.0131, 0.1811, 0.0862]}, "method": {"name": "DD-RSH-CAM supercell at one k-point, with the atoms held where r²SCAN left them after a search in PBEsol, and corrected for its size", "program": "VASP 6.6.1, with our DFT code for the band gap and the permittivities, and pydefect 0.10.1 for the correction", "known_error": "Seven anion vacancies' levels were 0.2 eV from measured ones on average."}, "notes": ["Only the nearest neighbours are listed, so longer bonds may be left out.", "The remaining notes are on the crystal's structure and ground state.", "The gap in r²SCAN is typically 20 to 30% too narrow, by our tests."], "caution": "Some of these results are doubtful; see the notes after them.", "structure": {"cell": {"a": 8.992, "c": 24.056}, "sites": [["Sr", "3a", 0, 0, 0], ["Zr", "6c", 0, 0, 0.1469], ["Zr", "6c", 0, 0, 0.3561], ["As", "18f", 0.0073, 0.287, 0.7477], ["O", "18f", 0.0131, 0.1811, 0.0862], ["O", "18f", 0.0019, 0.8111, 0.192], ["O", "18f", 0.0727, 0.2191, 0.4016], ["O", "18f", 0.0805, 0.216, 0.696]], "relaxed_in": "r²SCAN", "starting_structure": "a calculated one from the Materials Project"}, "values": {"host_band_gap_eV": 8.98, "stable_charges": null, "transition_levels": [{"charges": "+2/0", "above_valence_band_eV": 4.43, "below_conduction_band_eV": 4.55}, {"charges": "0/-2", "above_valence_band_eV": null, "below_conduction_band_eV": null}]}, "ground_state": {"method": "r²SCAN", "program": "our DFT code", "energy_above_hull_meV_per_atom": 0, "magnetic_order": "none"}, "notes_on_the_results": {"notes": ["Charges from +2 to −2 were calculated, in a supercell of 105 atoms whose images lie 9.6 Å apart. There, at one mean-value k-point, away from Γ, VASP relaxed 13 defect structures with PBEsol, and then, with r²SCAN, the best at each charge that the defect held. A relaxation stops, often at its first step in the second functional, once it is predicted to gain under 4 meV more in the first or 8 meV in the second, and that gain is counted. One that runs out of steps may have up to 50 meV left. The size correction (after Kumagai and Oba) uses a static permittivity of 9.4 to 12.5 by axis. Of three sites it is on the one that is lowest at a charge of +2, by 0.39 and 0.78 eV in PBEsol. Its other charges were started only there, and on another site its levels may differ. Of the four sites that O has, only three were calculated.", "VASP then ran DD-RSH-CAM on five of the defect's structures and on the perfect cell, with the atoms held. Those are the states that were stable in r²SCAN or might become so, and the hybrid hasn't tested any other charge. The valence-band top is the perfect cell's highest level, moved by r²SCAN's step from its k-point to the true top, and the gap of 9.0 eV is DD-RSH-CAM's by our DFT code. DD-RSH-CAM's share of exact exchange falls from 100% at short range to 33% at long range, which is the inverse of the crystal's electronic permittivity, and is half way between at 0.4 Å. Where a band edge is made of d levels whose shell isn't full, DD-RSH-CAM's gap can be far too wide: by 1 to 3 eV in the monoxides from MnO to NiO (Liu et al., 2020, J. Phys.: Condens. Matter 32, 015502). In our tests it is 0.7 eV too wide in TiO₂, whose shell is empty, and in LiCoO₂, whose cobalt has no moment, it is 6.5 eV where HSE06 gives 4.2.", "The study in r²SCAN has these doubts. At a charge of −2, but for the move of the conduction-band bottom to HSE06's, electrons are bound hardly more deeply than in the perfect crystal, if at all, and may lie on the host. So that charge isn't counted. Whether a charge more negative than 0 is stable isn't known, since that turns on an energy that this method can't give. The hybrid ran only on its structures, so a level beside a charge of −2 isn't settled here either.", "As the Fermi level rises through the gap, the defect's charge seems to go from +2 to 0, then −2. (+2/0) lies 4.43 eV above the valence-band top and 4.55 eV below the conduction-band bottom. It takes more than one electron at once (negative U), and there the charge +1 lies 0.76 eV higher. (0/−2) isn't settled, and came out 6.66 eV above the valence-band top and 2.32 eV below the conduction-band bottom. It takes more than one electron at once (negative U), and there the charge −1 lies 1.05 eV higher.", "Counting from the valence-band top, the study from r²SCAN's energies, in HSE06's gap of 6.4 eV, has (+2/0) at 2.59 eV; (0/−2) at 4.52 eV. That puts (+2/0) 3.82 eV and (0/−2) 1.89 eV below HSE06's conduction-band bottom. Not all of that study's levels are settled.", "At a charge of +2, one As atom nearby moves 1.2 Å away from the site, and then has 4 O at 1.65 to 1.86 Å. At a charge of 0, its nearest As (at first 1.69 Å away) moves about 0.3 Å inwards. At a charge of −2, one O atom nearby moves 1.5 Å, to lie between two empty sites, and then has 1 Zr at 1.86 Å and 1 Sr at 2.32 Å.", "At a charge of −2, DD-RSH-CAM leaves a force of 1.8 eV/Å, net of any in the perfect cell, on an atom, so that state might gain up to some tenths of an eV by relaxing."]}, "run_times": {"this_property": ["Our DFT code, r²SCAN DFPT permittivity and Born charges with their ground state (35 atoms, 16 k-points, further k-points of its own for the field's response): 38 s on 16 vCPUs (AMD EPYC).", "Our DFT code, RPA@r²SCAN dielectric matrix at one q-point with its ground state (35 atoms, 1 k-point, 2,343 empty bands, 100 eV screening cutoff): 75 s on 16 vCPUs (AMD EPYC).", "Our DFT code, DD-RSH-CAM single point (35 atoms, 16 k-points): 93 s on 16 vCPUs (AMD EPYC).", "Our DFT code, DD-RSH-CAM's screened stand-in single point with band energies (35 atoms, 16 k-points, bands at 2 k-points): 2.3 min on 16 vCPUs (AMD EPYC).", "Our DFT code, r²SCAN single point (35 atoms, 16 k-points): 10 s on 4 vCPUs (AMD EPYC).", "Our DFT code, HSE06 single point with band energies (35 atoms, 16 k-points, bands at 2 k-points): 2.6 min on 16 vCPUs (AMD EPYC).", "Our DFT code, r²SCAN single point with band energies (35 atoms, 50 k-points, bands at 4 k-points): 12 s on 16 vCPUs (AMD EPYC).", "Our DFT code, r²SCAN DFPT Γ-point phonons, permittivity and Born charges with their ground state (35 atoms, 16 k-points, further k-points of its own for the field's response): 83 s on 16 vCPUs (AMD EPYC).", "pydefect, finite-size charge corrections, 18 runs: 2 to 5 s each on 4 vCPUs, summing to 51 s.", "Its runs, timed or not, include those on the perfect crystal, and the semilocal search for the defect's structures."]}}